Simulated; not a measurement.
{"formula": "Tl3PbCl5", "space_group": "P4_1", "property": "spin–orbit splittings at the band edges", "method": {"name": "r²SCAN with spin–orbit coupling", "program": "dft", "known_error": "In our tests on 11 semiconductors with no atom heavier than tellurium, r²SCAN's split-off energies were typically 5% under the measured ones (in Carrier and Wei, arXiv:cond-mat/0403409), while its gaps are usually too narrow, and its spin splittings have had only one test against measurement (Sakano et al., arXiv:1205.3005)."}, "notes": ["The bands, and so the gap, were made self-consistent with spin–orbit coupling, with no atom moved.", "The ground state's gap with the coupling is from another run, whose band edges were sought in another way.", "Coordinates of k are in the reciprocal axes of the conventional cell.", "The remaining notes are on the crystal's structure and ground state.", "Without spin–orbit coupling, the gap in r²SCAN+rVV10 of a halide of Tl or Pb is typically about 10% too narrow.", "With spin–orbit coupling a gap in r²SCAN+rVV10 is usually too narrow, so it needn't be nearer the real one than the gap without."], "caution": "The crystal's structure or ground state is in some doubt; see the notes after the results.", "structure": {"cell": {"a": 8.372, "c": 14.654}, "sites": [["Tl", "4a", -0.0007, 0.1819, 0], ["Tl", "4a", 0.1245, 0.3194, 0.5804], ["Tl", "4a", 0.1835, 0.3679, 0.2694], ["Pb", "4a", 0.2975, 0.5025, 0.8446], ["Cl", "4a", 0.0154, 0.3348, 0.7988], ["Cl", "4a", 0.0385, 0.8055, 0.9018], ["Cl", "4a", 0.1762, 0.6515, 0.6716], ["Cl", "4a", 0.1914, 0.4846, 0.0526], ["Cl", "4a", 0.3664, 0.5182, 0.4555]], "relaxed_in": "r²SCAN+rVV10", "starting_structure": "a measured one from the Crystallography Open Database"}, "values": {"r²SCAN_gap_without_the_coupling_eV": 3.5, "r²SCAN_gap_with_the_coupling_eV": 2.96, "valence_top_at": "near k = (0.38, 0.33, 0)", "conduction_bottom_at": "near k = (0.42, 0.42, 0)", "valence_spin_splitting_meV": 14, "conduction_spin_splitting_meV": 36, "conduction_spin_splitting_coefficient_α_eV_Å": 0.25}, "ground_state": {"method": "r²SCAN+rVV10", "program": "dft", "energy_above_hull_meV_per_atom": 5, "magnetic_order": "none"}, "notes_on_the_results": {"notes": ["Without the coupling, neither edge is a threefold level that lies clear of the other bands, so no split-off energy is given.", "Spins at the valence edge: the band's two branches lie 14 meV apart. The edge lies 0.156 Å⁻¹ from M, where time reversal makes them meet, and 10 meV higher than the band there. The mean of the two branches is higher at the edge too, and without the coupling the edge already lies 0.15 Å⁻¹ from M. So it has been moved by something besides the splitting, and no linear coefficient describes it. Close to M the band's branches part by 2αk, with α of 0.06 eV Å along [0 0 1] and 0.05 across it, which doesn't count as the edge's.", "Spins at the conduction edge: the band's two branches lie 36 meV apart. The edge lies 0.088 Å⁻¹ from M, where time reversal makes them meet, and 12 meV lower than the band there. Near M they part by 2αk, with a linear coefficient α of 0.25 eV Å in every direction. The spins mix Rashba's pattern with a radial one. Their component along any one axis makes up at most 47% of their squared length, with each direction of k weighted by its splitting squared. But the spin–orbit field that splits the branches keeps less to one axis than the spins do, since they follow it more fully along some axes than along others. The field's share, which is the largest α² over the sum of α² along α's three principal axes, is 38%, and counts as the overall share. Rashba's pattern makes up 80% of the spins' squared length, with the same weights.", "The remaining notes are on the crystal's structure and ground state.", "Another structure of this formula, one from the Materials Project in space group P2_12_12_1, lies 5 meV per atom below the crystal.", "The ground state's band edges weren't searched for again with spin–orbit coupling, so its gap with that may be too wide."]}, "run_times": {"this_property": ["r²SCAN single point (36 atoms, 8 k-points): 20 s on 4 vCPUs (AMD EPYC).", "r²SCAN single point (36 atoms, 75 k-points): 28 s on 16 vCPUs (AMD EPYC).", "r²SCAN single point with band energies, 2 runs (36 atoms, 8 k-points): 43 s (bands at 26 k-points) and 66 s (bands at 52 k-points) on 16 vCPUs (AMD EPYC).", "r²SCAN+SOC single point with band energies (36 atoms, 8 k-points, with a search for the band edges over many further k-points): 6.5 min on 16 vCPUs (AMD EPYC).", "Together these used 2.4 vCPU-hours."]}}